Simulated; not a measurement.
{"defect": "a vacancy of O", "place": "7.4 Å from the electrode's outer plane at interface 1, in the monoclinic HfO₂", "stack": "monoclinic HfO₂(001) between TiN(111) electrodes", "series": ["A vacancy of O (3-fold in the interior), in a stack of monoclinic HfO₂(001) between TiN(111) electrodes, by its depth"], "model": "The clean cell has 356 atoms and an area of 159 Å², with sides of 15.3 and 10.4 Å. It repeats the electrode and the oxide with no vacuum, so it's a shorted capacitor with two interfaces, whose outer planes of metal are 18.3 Å apart. The electrode is 7 atomic planes of rock-salt TiN(111), ending in Ti. It's strained by +2.5% and 0.0% in the plane, to fit the oxide, which has r²SCAN's lattice. The oxide has its exact formula, with no further oxygen for the electrode. From interface 1 to 2, its planes of 12 cations have 12, 24, 24, 24, 24, 24 and 12 O atoms before, between and after them. The learned potential PET-MAD annealed its faces from 2200 K, with springs that kept the electrode whole and the layers from mixing. r²SCAN took the lowest of 3 such stacks, tried 28 local disturbances on it (none of the last round lowered it by over 0.06 eV), and relaxed its atoms and period. It is one model, and a real interface has many structures.", "method": "Plane-wave PAW DFT, with waves that fade out about a cutoff of 510 eV and end at 561, a shifted 2×2×1 k-mesh and 0.2 eV of Gaussian smearing, extrapolated to none. The meta-GGA r²SCAN and the screened hybrid HSE06 each relaxed all the atoms, and the meta-GGA LAK is a single point on r²SCAN's structures. Each functional's last run had a search for lower electronic states, and a free spin unless a note says otherwise. A hybrid gives the oxide the widest gap of these, and is the least suited to the metal. The learned potential PET-MAD relaxed 9 starts at this site. r²SCAN relaxed 2 of the resulting forms and the unrelaxed site, and then the lowest with its ions moved as for a higher and a lower charge. HSE06 began from r²SCAN's lowest, from any near rival of another charge, from the unrelaxed site, and with those moves if a level lay near the Fermi level. Before r²SCAN's lowest form was chosen, another learned potential relaxed 64 distortions of the best so far, which gave no new form to try. The lattice is the clean stack's. Every formation energy includes r²SCAN's step to a 4×4×1 mesh, which is −0.00 eV. The oxide's band edges are its bulk's in the same functional, lined up by the potential at its inner atoms. The cell is neutral, so any charge on the defect comes from the electrodes, whose Fermi level sets it. Every value is for this cell's 6.3 × 10¹³ defects per cm², with no correction to a lone defect. Inside the oxide that density favours smaller charges, lowers a positive defect's levels and raises a negative one's. No value has vibrations or temperature.", "known_errors": "Against 10 measured barriers for electrons, in stacks with stoichiometric interfaces, HSE06 was 1.34 eV off on average (42% of their size), mostly too low. That failed our check, as it did no better between like cases than predicting no change. Against 8 measured barriers for electrons, in stacks with oxidised interfaces, HSE06 was 0.80 eV off on average (25% of their size), mostly too low. That failed our check, as it did no better between like cases than predicting no change. A defect's shift of the barrier had the measured sign in 9 of 9 cases in HSE06, as a median over sites, though 7 of those medians were under 0.1 eV. No formation energy or size of a shift was checked. Where this model's barriers differ from a real gate's, a defect inside the oxide can take another charge there, and its energy differs by about its charge times that. In r²SCAN, doubling the cell's area (at one k-point) lowered the formation energies of charged defects inside the oxide by 0.07 to 0.21 eV in HfO₂ (four cases, averaging 3.5% of their mean size) and by 0.4 to 0.5 eV in SiO₂ (three, 23%). It moved two in amorphous Al₂O₃ by −0.1 and +0.7 eV, the second of which had rebuilt the small cell's glass, and two at an interface by up to 0.06 eV. A harder search, from other random starts, agreed within 0.02 eV in 22 of 23 sampled cases, and lowered one O vacancy in a glass by 1.4 eV (23%). Both used only PET-MAD. Further starts from another learned potential lowered 5 of 50 cases by over 0.1 eV, by a median of 0.4 eV (19%) and up to 4.8, and the method says whether this case had those. No search annealed, so a lower form can still be missed, above all in a glass.", "notes": ["HSE06 gave no result. It ran out of memory or crashed, on the largest machine too."], "conventions": "A formation energy exchanges atoms with O₂ molecules. Edges and peaks count from the Fermi level, and the near atoms' places from the defect, with z rising through the oxide from interface 1 to 2. The barrier runs from the Fermi level to the oxide's conduction edge, and HSE06's is for its own relaxed stack. The bands' shift fades towards a far electrode because the two are shorted. A peak is one in the density of Kohn–Sham states on the oxide's atoms near the defect, between −5 and +2.8 eV, and isn't a charge transition level. An orbital of both spins that lay wholly on those atoms would count as two states. The defect's charge state counts from the clean site, and is inferred from the count of electrons, the spin and the electrode's gain of Bader electrons, where those agree. Other charge states are given if they were found within 0.7 eV in r²SCAN, or 0.35 in HSE06. The electrode's gain is a tenth to four fifths of the charge, since the oxide's polarisation offsets part of it, and its outer layer can take part. The energy of moving this site's O atom elsewhere is the vacancy's formation energy plus that of the O in its new place, in a separate cell with r²SCAN's structure, so the two don't interact. A negative scavenging energy means that the electrode's interior would take it. An O that is added at the interface often takes another's site and pushes that one along it or into the oxide, so its energy depends on this model's structure.", "the_site_in_the_clean_stack_in_r²SCAN": [{"atom": "O222", "bonds_angstrom": ["Hf 2.02", "Hf 2.06", "Hf 2.16"], "bader_charge": -1.34}], "formation_energy_eV": {"LAK": 6.71, "r²SCAN": 6.8}, "inferred_charge_state": {"LAK": "0", "r²SCAN": "0"}, "scavenging_energies_eV": {"on an inner site of the electrode's N, which is pushed towards the interface or into it": {"LAK": 6.83, "r²SCAN": 6.72}, "in a vacancy of N that the electrode already has": {"LAK": 2.01, "r²SCAN": 1.96}}, "moving_its_O_to_the_nearer_interface_eV": {"LAK": 1.56, "r²SCAN": 1.45}, "electron_barrier_of_the_clean_interface_eV": {"LAK": 0.58, "r²SCAN": 0.5}, "agreement_of_the_functionals": {"formation_energy": "the same sign in all, with a spread of 0.09 eV, or 1% of its mean size"}, "relaxed_structure": {"r²SCAN": {"bonds_angstrom": {"Hf232": {"O239": 2.04, "O258": 2.12, "O244": 2.14, "O213": 2.15, "O208": 2.23, "O249": 2.35}, "Hf228": {"O240": 2.03, "O204": 2.09, "O246": 2.12, "O216": 2.16, "O252": 2.26, "O210": 2.26}, "Hf196": {"O186": 1.98, "O204": 2.01, "O208": 2.1, "O178": 2.12, "O214": 2.34, "O172": 2.38}}, "distances_across_the_vacancy_angstrom": {"Hf228–Hf196": {"now": 3.32, "clean": 3.34}, "Hf232–Hf196": {"now": 3.35, "clean": 3.44}, "Hf232–Hf228": {"now": 3.79, "clean": 3.9}}, "largest_move_of_a_host_atom_angstrom": {"within 5 Å": 0.1, "beyond": 0.06}, "near_atoms_angstrom": {"Hf232": [1.13, 1.42, 0.67], "Hf228": [-1.69, -1.08, 0.32], "Hf196": [0.71, -0.65, -1.94], "O208": [2.24, 0.41, -0.98], "O204": [-0.93, -1.75, -1.51], "O258": [0.41, 0.79, 2.56], "O186": [-0.46, 0.81, -2.6], "O239": [-0.55, 2.53, 0.97], "O240": [-0.51, -2.56, 1.04], "O246": [-2.38, 0.39, 1.69], "O210": [-2.83, 0.44, -0.92], "O214": [1.86, -2.26, -0.69], "O244": [2.73, 0.37, 1.64], "O213": [1.84, 2.92, -0.69], "Hf226": [3.38, -1.13, 0.27], "Hf191": [-2.12, 1.94, -2.26], "O250": [2.28, -2.15, 1.94], "O216": [-3.26, -2.19, -0.66], "O252": [-2.85, -2.15, 1.95], "O172": [1.82, 0.54, -3.67], "O178": [1.54, -2.05, -3.3], "O249": [2.28, 3.04, 1.93]}}}, "electrons": {"LAK": {"oxide_edges_nearest_the_defect_in_the_clean_stack_eV": {"valence": -4.05, "conduction": 0.76}, "those_edges_as_the_layer_of_defects_shifts_them_eV": {"valence": -4.04, "conduction": 0.77}, "peaks_that_it_adds_in_that_gap": [{"eV": -1.08, "state": "filled", "states_on_the_near_atoms": 1.7, "mostly_on": ["Hf232", "Hf228", "Hf196"]}], "bader_electrons_gained_by_the_electrode": 0.01, "bader_charges": {"Hf232": 2.16, "Hf228": 2.43, "Hf196": 2.45}, "their_changes_from_the_clean_stack": {"Hf232": -0.61, "Hf228": -0.35, "Hf196": -0.32}, "spin_on_the_near_atoms_muB": 0.0, "shift_of_the_oxide's_bands_eV_by_distance_from_that_interface": {"4 Å": 0.0, "7 Å": 0.01, "10 Å": 0.01, "12 Å": 0.01, "15 Å": 0.01}}, "r²SCAN": {"oxide_edges_nearest_the_defect_in_the_clean_stack_eV": {"valence": -3.92, "conduction": 0.66}, "those_edges_as_the_layer_of_defects_shifts_them_eV": {"valence": -3.92, "conduction": 0.67}, "peaks_that_it_adds_in_that_gap": [{"eV": -0.94, "state": "filled", "states_on_the_near_atoms": 1.7, "mostly_on": ["Hf232", "Hf228", "Hf196"]}], "bader_electrons_gained_by_the_electrode": 0.01, "bader_charges": {"Hf232": 2.17, "Hf228": 2.37, "Hf196": 2.38}, "their_changes_from_the_clean_stack": {"Hf232": -0.55, "Hf228": -0.35, "Hf196": -0.33}, "spin_on_the_near_atoms_muB": 0.0, "shift_of_the_oxide's_bands_eV_by_distance_from_that_interface": {"4 Å": 0.0, "7 Å": 0.01, "10 Å": 0.01, "12 Å": 0.0, "15 Å": 0.0}}}, "run_times": ["search of the defect's forms with the learned potential PET-MAD, 5 runs (355 to 357 atoms): 167 to 572 s each on 16 vCPUs (AMD EPYC).", "relaxation with r²SCAN, 23 runs (355 to 357 atoms): 173 to 5,204 s each on 32 vCPUs (AMD EPYC, Intel Xeon).", "single point with r²SCAN, 6 runs (355 to 357 atoms): 1,857 to 3,503 s each on 32 vCPUs (AMD EPYC).", "relaxations with a learned potential, and not DFT, 5 runs (355 to 357 atoms): 9 to 13 s each on one shared H100.", "single point with r²SCAN, 3 runs (356 to 357 atoms): 125 to 140 s each on one H200.", "single point with r²SCAN, 3 runs (355 to 357 atoms): 113 to 131 s each on one H100.", "single point with HSE06, 6 runs (355 to 357 atoms): 1,436 to 3,213 s each on one H200.", "relaxation with HSE06 (356 atoms): 470 s on one H200.", "relaxation with HSE06, 3 runs (355 atoms): 376 to 853 s each on one H100.", "single point with HSE06, with no result as it ran out of memory: 1,074 s on one H100.", "run in the DFT code that needed a larger machine, 2 runs (355 to 356 atoms): 721 to 14,972 s each on 60 vCPUs (Intel Xeon).", "single point with LAK, 5 runs (355 to 357 atoms): 3,056 to 7,056 s each on 32 vCPUs (AMD EPYC).", "single point with LAK (355 atoms): 144 s on one H100.", "survey of an interstitial's places with the learned potential PET-MAD, 2 runs (357 atoms): 228 to 488 s each on 16 vCPUs (AMD EPYC).", "single point with PBEsol, 5 runs (355 to 357 atoms): 675 to 1,166 s each on 32 vCPUs (AMD EPYC, Intel Xeon)."]}